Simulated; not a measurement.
{"formula": "AuAl2", "space_group": "Fm-3m", "property": "phonon spectrum", "method": {"name": "harmonic phonons by finite displacements in r²SCAN", "program": "The DFT code for the forces and phonopy 4.13 for the interpolation, with our own scripts for the force constants and sums", "known_error": "In our tests on crystals that r²SCAN makes metals without moments, the entropy at 298 K was typically 2% from the measured one and at worst 13% too low (13 crystals), the highest optical frequency at Γ, without any longitudinal shift, typically 4% and at worst 14% (14), and the zone's boundary wasn't tested."}, "notes": ["The force constants are from frozen waves at 8 distinct wavevectors, on a superlattice that is at least 16 Å across.", "The electrons are smeared by 0.15 eV, which weakens any anomaly that comes from the Fermi surface.", "The sums over the modes are given whether or not the crystal survives to each temperature, and leave out anharmonicity, thermal expansion and the electrons' part.", "The k-points can move a metal's low modes far: in our tests a denser mesh raised one by half in one metal, and made a large imaginary one real in another.", "An instability that the Fermi surface causes between the calculated wavevectors could be missed, as could a weak one to a uniform strain.", "The Debye temperature is that of a Debye spectrum with the same mean frequency, and can lie far from the usual one, which rests on the sound waves.", "The dispersion's lines are in the reciprocal axes of the conventional cell, and run from Γ up to the wave that doubles the primitive cell. A point with * is interpolated, which is least sure for the lowest branches, and can make a real mode imaginary.", "The values leave out spin–orbit coupling."], "structure": {"cell": {"a": 6.01}, "sites": [["Au", "4a", 0, 0, 0], ["Al", "8c", 0.25, 0.25, 0.25]], "relaxed_in": "r²SCAN", "starting_structure": "a measured one from the Crystallography Open Database"}, "values": {"has_imaginary_modes": false, "highest_frequency_cm-1": 326, "optical_frequencies_at_gamma_cm-1": [231, 231, 231, 260, 260, 260], "frequencies_at_zone_boundary_cm-1": {"L": [64, 64, 125, 251, 251, 265, 265, 276, 286], "X": [93, 93, 125, 211, 217, 217, 291, 304, 304]}, "dispersion_cm-1": {"(ζ, 0, 0)": {"ζ = 0": [0, 0, 0, 231, 231, 231, 260, 260, 260], "ζ = 1/4*": [37, 37, 58, 229, 229, 242, 256, 268, 268], "ζ = 1/2": [67, 67, 99, 224, 224, 239, 273, 283, 283], "ζ = 3/4*": [87, 87, 119, 220, 220, 220, 292, 298, 298], "ζ = 1": [93, 93, 125, 211, 217, 217, 291, 304, 304]}, "(ζ, ζ, 0)": {"ζ = 0": [0, 0, 0, 231, 231, 231, 260, 260, 260], "ζ = 1/4*": [38, 51, 81, 226, 241, 242, 262, 263, 273], "ζ = 1/2": [67, 89, 112, 215, 244, 264, 268, 277, 300], "ζ = 3/4*": [86, 105, 115, 212, 227, 242, 293, 299, 315], "ζ = 1": [93, 93, 125, 211, 217, 217, 291, 304, 304]}, "(ζ, ζ, ζ)": {"ζ = 0": [0, 0, 0, 231, 231, 231, 260, 260, 260], "ζ = 1/8*": [27, 27, 56, 232, 233, 233, 263, 263, 263], "ζ = 1/4": [48, 48, 97, 239, 239, 243, 267, 267, 270], "ζ = 3/8*": [60, 60, 118, 247, 247, 265, 266, 266, 280], "ζ = 1/2": [64, 64, 125, 251, 251, 265, 265, 276, 286]}}, "density_of_states": {"bin_width_cm-1": 20, "percent_of_modes": [0, 1, 3, 8, 10, 10, 2, 0, 0, 0, 6, 16, 10, 13, 15, 6, 1]}, "mean_frequency_cm-1": 204, "mean_frequency_by_element_cm-1": {"Au": 103, "Al": 254}, "debye_temperature_of_the_mean_frequency_K": 391, "widest_gap_cm-1": 85, "branch_groups": [{"branches": 3, "range_cm-1": [0, 125], "kinetic_energy_percent": {"Au": 92}}, {"branches": 6, "range_cm-1": [210, 326], "kinetic_energy_percent": {"Al": 96}}], "zero_point_energy_meV_per_atom": 37.9, "vibrational_free_energy_meV_per_atom": {"50 K": 37, "100 K": 34, "200 K": 18, "298 K": -8, "600 K": -129, "1000 K": -350}, "vibrational_entropy_J_per_K_mol_atoms": {"50 K": 3.0, "100 K": 9.2, "200 K": 21.1, "298 K": 29.7, "600 K": 46.3, "1000 K": 58.9}, "isochoric_heat_capacity_J_per_K_mol_atoms": {"50 K": 5.6, "100 K": 13.1, "200 K": 20.5, "298 K": 22.8, "600 K": 24.4, "1000 K": 24.7}, "isochoric_specific_heat_at_298_K_J_per_g_K": 0.272, "mean_on_site_force_constant_N_per_m": {"Au": 155, "Al": 106}, "rms_displacement_along_one_axis_at_298_K_Å": {"Au": 0.077, "Al": 0.085}, "rms_displacement_along_one_axis_at_0_K_Å": {"Au": 0.031, "Al": 0.052}}, "measured": ["Measured: Debye temperature 192 K (from 197Au recoil-free fraction, Mössbauer recoil-free fraction).", "Measured: Debye temperature 297 K (CaF2 type, calorimetric, from 1.4-4.2 K heat capacity, low-temperature calorimetry)."], "ground_state": {"method": "r²SCAN", "program": "dft", "energy_above_hull_meV_per_atom": 0, "magnetic_order": "none"}, "notes_on_the_results": {"notes": ["The zone's boundary is listed only where a wave doubles the cell. The softest mode there has 88% of its kinetic energy on Au and 12% on Al, and moves the atoms mostly across the wavevector. Au moves furthest."]}, "run_times": {"this_property": ["r²SCAN single point (3 atoms, 16×16×16 k-mesh): 2 s on 4 vCPUs (AMD EPYC).", "r²SCAN single point, 14 runs: from 11 s (3 atoms, 16×16×16 k-mesh) to 48 s (12 atoms, 1,024 k-points) on 16 vCPUs, summing to 7.3 min.", "phonopy, phonon spectrum and thermal properties from given force constants (3 atoms): 3 s on 4 vCPUs (AMD EPYC).", "phonopy, phonon density of states from given force constants (3 atoms): 2 s on 4 vCPUs (AMD EPYC).", "phonopy, phonon dispersion from given force constants (3 atoms): 2 s on 4 vCPUs (AMD EPYC).", "Together these used 2.0 vCPU-hours."]}}